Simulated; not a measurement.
{"formula": "C4H8Cl2O", "space_group": "C2/c", "property": "refractive index and optical absorption", "method": {"name": "r²SCAN+rVV10 by independent particles, moved to HSE06's gap, without excitons, local fields, phonons or spin–orbit coupling", "program": "dft", "known_error": "In our tests on three crystals of molecules or rare-gas atoms the refractive index was 6 to 9% too high, partly because their relaxed cells are denser than the measured ones."}, "notes": ["The onsets rest on HSE06's gap, which is too narrow in such crystals, and leave out excitons, which lower a real edge and so take back much of that error, or reverse it. In our two tests, that gap lay 0.3 and 0.4 eV above the measured edge of absorption.", "Coordinates of k are in the reciprocal axes of the conventional cell.", "The remaining notes are on the crystal's structure and ground state.", "In a crystal of molecules, the gap in r²SCAN+rVV10 was typically 35 to 45% narrower than by G₀W₀ in our tests."], "values": {"refractive_index_at_long_wavelengths": 1.57, "electronic_permittivity": 2.45, "refractive_index_at_589_nm": 1.58, "refractive_index_at_589_nm_by_polarisation": {"along b": 1.56, "at 10° from a": 1.57, "at 35° from c": 1.62}, "birefringence_at_long_wavelengths": 0.057, "birefringence_at_589_nm": 0.06, "abbe_number": 59, "onset_of_direct_absorption_at_1_per_μm_eV": 6.21, "onset_above_band_gap_eV": 0.71, "onset_of_direct_absorption_at_10_per_μm_eV": 7.35, "direct_absorption_at_589_nm_per_μm": 0, "efficiency_of_an_ideal_solar_cell_0.5_μm_thick_by_direct_absorption_percent": 0.0}, "structure": {"cell": {"a": 13.864, "b": 8.218, "c": 13.059, "beta": 114.98}, "sites": [["C", "8f", 0.0182, 0.0261, 0.3801], ["C", "8f", 0.0685, 0.1385, 0.9059], ["C", "8f", 0.0896, 0.1689, 0.4305], ["C", "8f", 0.1998, 0.3941, 0.2376], ["H", "8f", 0.0098, 0.2346, 0.8694], ["H", "8f", 0.0485, 0.283, 0.397], ["H", "8f", 0.1113, 0.1548, 0.9972], ["H", "8f", 0.1286, 0.145, 0.8724], ["H", "8f", 0.1158, 0.1665, 0.5222], ["H", "8f", 0.1615, 0.1592, 0.4161], ["H", "8f", 0.1554, 0.282, 0.2291], ["H", "8f", 0.2147, 0.1224, 0.7285], ["O", "8f", 0.0771, 0.0438, 0.1785], ["Cl", "8f", 0.158, 0.4808, 0.1006], ["Cl", "8f", 0.1739, 0.4717, 0.8299]], "relaxed_in": "r²SCAN+rVV10", "starting_structure": "a measured one from the Crystallography Open Database"}, "ground_state": {"method": "r²SCAN+rVV10", "program": "dft", "energy_above_hull_meV_per_atom": 156, "magnetic_order": "none"}, "notes_on_the_results": {"notes": ["Every transition is moved up by 1.36 eV, which makes the least direct gap 5.50 eV, as in HSE06. That is also its band gap.", "The transition across r²SCAN+rVV10's least direct gap, at the zone-boundary point k = (1, 0, 0), is forbidden or nearly so: its Kane energy 2|p|²/m is under 0.01 eV. The first transition at that point whose mean Kane energy is 1 eV or more lies 2.18 eV higher.", "Direct absorption that is under 1 per μm, but can still matter in a thick piece, begins at the least direct gap of 5.50 eV.", "Some polarisation reaches 1 per μm at 5.97 eV, and at 6.88 eV all of them do, a spread of 0.90 eV. The first polarisation lies along b and the last at 4° from c, 90° apart. In between, the strongest absorption falls back to 0.97 per μm, at 6.08 eV.", "Up to 12 eV, the mean ε₂, smoothed by 0.1 eV, has peaks of 1.3 at 7.7 eV, 2.7 at 8.8 eV, 3.0 at 9.6 eV and 3.7 at 11.4 eV.", "The remaining notes are on the crystal's structure and ground state.", "Its volume ends 9% smaller and its cell's c ends 6% shorter than in the measured structure from which it began. The calculation leaves out thermal and zero-point expansion."]}, "run_times": {"this_property": ["HSE06 single point with band energies (60 atoms, 15 k-points, bands at 5 k-points): 25 s on 32 vCPUs (Intel Xeon).", "r²SCAN+rVV10 single point with independent-particle optics (60 atoms, 30 k-points, 244 bands, k·p interpolation between the k-points): 70 s on 16 vCPUs (Intel Xeon).", "r²SCAN+rVV10 single point with independent-particle optics (60 atoms, 30 k-points, 1 k-point for the optics, 95 empty bands): 20 s on 16 vCPUs (AMD EPYC).", "Together these used 37 vCPU-minutes."]}}